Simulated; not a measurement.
{"formula": "CuNiSnS4", "space_group": "Imma", "property": "band gap", "method": {"name": "HSE06, without phonons or spin–orbit coupling", "program": "dft", "known_error": "In our tests HSE06 and r²SCAN disagreed on which magnets are half-metals, as on Co₂MnSi and Co₂FeSi, and we have no test of one spin's gap against measurement."}, "notes": ["HSE06 exaggerates a metal's splitting of the spins, and can make a half-metal of one that really has no such gap, or no moments.", "The calculation keeps the crystal's symmetry, so it could miss a gap that needs orbitals or charges to order, or atoms to pair.", "The remaining notes are on the crystal's structure and ground state.", "Without a U, r²SCAN can turn an insulating sulfide or selenide with moments into a metal, as r²SCAN did GaV₄S₈ in our tests, though most such metals had no gap in HSE06 either.", "r²SCAN can give a metal moments that are too large, or that the real one lacks, and can choose the wrong order."], "values": {"band_gap_eV": 0.0, "gap_of_one_spin_eV": 1.49}, "structure": {"cell": {"a": 7.091, "b": 7.237, "c": 9.963}, "sites": [["Cu", "4e", 0, 0.25, 0.6343], ["Ni", "4c", 0.25, 0.25, 0.25], ["Sn", "4a", 0, 0, 0], ["S", "8h", 0, 0.024, 0.2521], ["S", "8i", 0.2474, 0.25, 0.4852]], "relaxed_in": "r²SCAN", "starting_structure": "a calculated one from the Alexandria database"}, "ground_state": {"method": "r²SCAN", "program": "dft", "energy_above_hull_meV_per_atom": 26, "band_gap_eV": 0.0, "band_gap_with_spin_orbit_eV": 0.0, "magnetic_order": "ferromagnetic"}, "notes_on_the_results": {"notes": ["It is a half-metal in HSE06: the minority spin has a gap of 1.49 eV, with the Fermi level about 0.3 eV above the gap's lower edge.", "In r²SCAN it is a half-metal too."]}, "run_times": {"this_property": ["HSE06 single point with band energies, 2 runs (14 atoms, 4×4×4 k-mesh, bands at 6 k-points, spin-polarised): 85 s to 1.8 min each on 16 vCPUs (AMD EPYC).", "PBEsol+U single point, 6 runs (14 atoms, 2×2×2 k-mesh, spin-polarised): 10 to 25 s each on 4 vCPUs (AMD EPYC), summing to 1.7 min.", "PBEsol+U search for the lowest filling of the orbitals (14 atoms, 2×2×2 k-mesh, spin-polarised, light settings): 86 s on 4 vCPUs (AMD EPYC).", "Together these used 64 vCPU-minutes."]}}